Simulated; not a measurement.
{"formula": "Ti3Cu3O", "space_group": "Fd-3m", "property": "thermal expansion", "method": {"name": "the quasi-harmonic approximation to first order (Grüneisen's relation), by finite displacements in r²SCAN", "program": "The DFT code for the forces and stresses, with our own scripts for the phonons and their sums", "known_error": "In our test of r²SCAN on 24 metals, mostly elements, the mean coefficient near 300 K was typically 10% from the measured one, and nine in ten were within 27%."}, "notes": ["The phonons are frozen waves at one special wavevector, in a supercell of 56 atoms, with the crystal pulled and pushed by up to 0.8%.", "The modes and the stiffness are kept as at 0 K, so above 300 K a real crystal's coefficient usually rises further than these do.", "The full quasi-harmonic approximation, which lets the crystal soften as it swells and here, as a simplification, takes each frequency as a straight line in the strain, is no surer than the first order.", "In our test, a finer set of wavevectors typically moved the Grüneisen parameter of a group of modes by under 0.1, but by up to 0.4, and its mean frequency by up to 6%.", "The listed modes are at the volume of 0 K, and their Grüneisen parameters are for pressure from all sides. A single mode's is less sure than a group's, above all at a low frequency.", "Left out are defects, melting and other changes of phase, and any anharmonicity beyond the modes' shift with strain.", "The spins are held in their order of 0 K at every temperature, so the change of volume as that order is lost, as in Invar, is left out too, as is their heat capacity.", "In our test the first-order coefficient in plain r²SCAN was 15% too low for Ti, and 11% for Cu.", "In our test of r²SCAN on magnetic metals, the mean coefficient was 1% too high for Fe, 18% too high for Co, 19% too low for Ni (against values from memory), and 2.4 times the measured one for Cr, which is near its Néel point.", "A mean coefficient is over the directions, and at one temperature unless a range is named. The bulk moduli are Reuss's bound. Those at 0 and 300 K are the static lattice's at those temperatures' volumes, so they have only the softening that comes from swelling. The modes are grouped by frequency, and their Grüneisen parameters are weighted by heat capacity. Those, the thermal pressures and any compliances are at the volume of 0 K with zero-point motion, and the mean coefficient is the thermal pressure over three times the modulus there.", "The remaining notes are on the crystal's structure and ground state.", "r²SCAN binds monovalent Cu in oxides too weakly against divalent Cu and the metal, by about 0.1 eV for each Cu atom in our test against measurement. So it makes Cu₂O unstable against CuO and Cu, though the real one is stable."], "caution": "The crystal's structure or ground state is in some doubt; see the notes after the results.", "values": {"mean_linear_expansion_at_300_K_1e-6_per_K": 9.4, "mean_linear_expansion_by_temperature_1e-6_per_K": {"100 K": 5.0, "200 K": 8.3, "300 K": 9.4, "400 K": 9.8, "500 K": 10.0, "700 K": 10.1, "1000 K": 10.0, "1300 K": 9.8}, "mean_linear_expansion_from_300_to_1000_K_1e-6_per_K": 10.0, "fully_quasi_harmonic_expansion_at_300_K_1e-6_per_K": 9.8, "electrons_part_of_expansion_1e-6_per_K": -0.2, "mean_gruneisen_parameter_at_300_K": 1.52, "mean_frequency_by_third_of_the_modes_cm-1": {"lowest": 127, "middle": 205, "highest": 356}, "gruneisen_parameter_by_third_of_the_modes": {"lowest": 1.4, "middle": 1.7, "highest": 1.8}, "part_of_mean_expansion_by_third_of_the_modes_1e-6_per_K": {"lowest": 3.0, "middle": 3.5, "highest": 3.1}, "thermal_pressure_at_300_K_MPa_per_K": 4.6, "zero_point_swelling_percent_of_volume": 0.55, "volume_at_300_K_Å3_per_atom": 12.57, "density_at_300_K_g_per_cm3": 6.61, "static_bulk_modulus_GPa": 167, "bulk_modulus_at_0_K_GPa": 163, "bulk_modulus_at_300_K_GPa": 160, "heat_capacity_at_constant_pressure_at_300_K_J_per_K_mol_atoms": 23.1, "specific_heat_at_300_K_J_per_g_K": 0.461, "electrons_part_of_heat_capacity_J_per_K_mol_atoms": 0.5, "calculated_wavevectors": [{"at": "X", "modes_as_cm-1_and_gruneisen_parameter": [[78, 1.8], [78, 1.8], [85, 1.3], [85, 1.3], [100, 1.9], [100, 1.9], [104, -0.1], [104, -0.1], [104, 2.0], [104, 2.0], [106, 0.9], [106, 0.9], [117, 0.3], [117, 0.3], [132, 1.6], [132, 1.6], [138, 1.7], [138, 1.7], [158, 1.5], [158, 1.5], [161, 1.9], [161, 1.9], [164, 1.9], [164, 1.9], [165, 0.9], [165, 0.9], [169, 1.6], [169, 1.6], [173, 1.8], [173, 1.8], [180, 1.5], [180, 1.5], [183, 1.31], [183, 1.31], [184, 1.84], [184, 1.84], [188, 2.04], [188, 2.04], [200, 1.86], [200, 1.86], [208, 1.26], [208, 1.26], [209, 1.6], [209, 1.6], [214, 1.87], [214, 1.87], [215, 2.0], [215, 2.0], [215, 1.6], [215, 1.6], [231, 1.51], [231, 1.51], [234, 1.92], [234, 1.92], [234, 1.36], [234, 1.36], [239, 2.2], [239, 2.2], [249, 1.7], [249, 1.7], [249, 1.63], [249, 1.63], [266, 1.56], [266, 1.56], [270, 1.23], [270, 1.23], [276, 1.99], [276, 1.99], [281, 1.98], [281, 1.98], [312, 1.67], [312, 1.67], [456, 1.77], [456, 1.77], [466, 1.8], [466, 1.8], [468, 1.81], [468, 1.81], [470, 1.84], [470, 1.84], [486, 1.69], [486, 1.69], [494, 1.69], [494, 1.69]]}]}, "measured": ["Measured: volume 12.68 Å³/atom (diffraction)."], "structure": {"origin_choice": 2, "cell": {"a": 11.167}, "sites": [["Ti", "48f", 0.4389, 0.125, 0.125], ["Cu", "16c", 0, 0, 0], ["Cu", "32e", 0.2087, 0.2087, 0.2087], ["O", "16d", 0.5, 0.5, 0.5]], "relaxed_in": "r²SCAN", "starting_structure": "a measured one from the Crystallography Open Database"}, "ground_state": {"method": "r²SCAN", "program": "dft", "energy_above_hull_meV_per_atom": 5, "magnetic_order": "ferromagnetic"}, "notes_on_the_results": {"notes": ["The wavevectors were chosen by the learned potential PET-OMat, which gives 8.3 × 10⁻⁶/K for the mean coefficient at 300 K, on a structure that the potential relaxed and DFT didn't. In our tests on smaller cells such a set typically missed a denser one's mean coefficient by 1%, and one time in ten by 4%.", "Modes with a negative Grüneisen parameter cancel under 1% of what the rest adds to the mean coefficient.", "In DFT the crystal has no imaginary mode at the wavevectors that were calculated for these numbers, near the volume that zero-point motion gives it. The electrons are smeared by 0.25 eV, which can hide an instability that comes from states near the Fermi level. The crystal is stable throughout the zone in the learned potential PET-OMat, on a structure that the potential relaxed and DFT didn't.", "A separate calculation of its harmonic spectrum, by frozen waves, found no imaginary mode at its own wavevectors.", "The remaining notes are on the crystal's structure and ground state.", "DFT often gives a metal weak moments that the real one lacks, so this one's may not be real."]}, "run_times": {"this_property": ["The learned potential PET-OMat, relaxation, and quasi-harmonic phonons in supercells (28-atom unit cell): 3.6 min on 4 vCPUs (Intel Xeon).", "r²SCAN single point, 24 runs (spin-polarised): from 13 s (28 atoms, 5×5×5 k-mesh) to 4.9 min (56 atoms, 36 k-points) on 16 vCPUs (AMD EPYC), summing to 59 min.", "Together these used 16 vCPU-hours."]}}